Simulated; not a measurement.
{"formula": "SnGe3S4", "space_group": "Pm", "property": "infrared spectrum", "method": {"name": "r²SCAN+rVV10, from the harmonic vibrations at Γ and the Born charges, with the response to a field in r²SCAN", "program": "dft", "known_error": "In our tests of r²SCAN on 200 measured infrared and Raman lines of 41 crystals, half of the frequencies were within 1.6% and nine in ten within 7%, soft ones worst, but no intensity was compared with a measurement."}, "notes": ["By symmetry, the optical modes are 14A′ + 7A″, seen in both Raman and infrared spectra.", "Only a few kinds of bond are examined in naming a mode's motion, so it may also stretch others.", "The lines are at their harmonic, transverse frequencies. Stability away from Γ wasn't calculated. Intensities are areas, averaged over directions and for a mole of the formula as it's written. A relative one has the largest as 100. Brackets give the direction of the field that is absorbed. Only the main shares of the kinetic energy are given.", "The values leave out spin–orbit coupling.", "The remaining notes are on the crystal's structure and ground state.", "The gap in r²SCAN+rVV10 is typically 20 to 30% too narrow, by our tests."], "structure": {"cell": {"a": 4.435, "b": 3.693, "c": 10.702, "beta": 90.09}, "sites": [["Sn", "1a", 0, 0, 0], ["Ge", "1a", 0.2444, 0, 0.5053], ["Ge", "1b", 0.5161, 0.5, 0.2643], ["Ge", "1b", 0.7485, 0.5, 0.7528], ["S", "1a", 0.3933, 0, 0.7275], ["S", "1a", 0.8722, 0, 0.2419], ["S", "1b", 0.4016, 0.5, 0.0423], ["S", "1b", 0.8897, 0.5, 0.5353]], "relaxed_in": "r²SCAN+rVV10", "starting_structure": "a calculated one from the Open Quantum Materials Database"}, "values": {"infrared_active_lines": 21, "strongest_line_cm-1": 201, "its_intensity_km_per_mol": 1407, "total_intensity_km_per_mol": 4665, "highest_polar_longitudinal_frequency_cm-1": 334, "lines": [{"frequency_cm-1": 45, "symmetry": "A′ (⊥ b)", "relative_intensity": 0, "raman_active": true, "kinetic_energy": "Ge 50%, Sn 27%, S 23%"}, {"frequency_cm-1": 51, "symmetry": "A″ (∥ b)", "relative_intensity": 0, "raman_active": true, "kinetic_energy": "Ge 50%, Sn 27%, S 23%"}, {"frequency_cm-1": 63, "symmetry": "A′ (⊥ b)", "relative_intensity": 0, "raman_active": true, "kinetic_energy": "Ge 57%, S 25%, Sn 18%"}, {"frequency_cm-1": 78, "symmetry": "A″ (∥ b)", "relative_intensity": 0, "raman_active": true, "kinetic_energy": "Ge 53%, Sn 35%"}, {"frequency_cm-1": 94, "symmetry": "A″ (∥ b)", "relative_intensity": 0, "raman_active": true, "kinetic_energy": "Ge 89%"}, {"frequency_cm-1": 98, "symmetry": "A′ (⊥ b)", "relative_intensity": 2, "raman_active": true, "kinetic_energy": "Ge 51%, Sn 30%, S 19%"}, {"frequency_cm-1": 103, "symmetry": "A′ (⊥ b)", "relative_intensity": 3, "raman_active": true, "kinetic_energy": "Sn 41%, Ge 39%, S 19%"}, {"frequency_cm-1": 115, "symmetry": "A′ (⊥ b)", "relative_intensity": 5, "raman_active": true, "kinetic_energy": "Ge 76%, S 23%"}, {"frequency_cm-1": 126, "symmetry": "A′ (⊥ b)", "relative_intensity": 2, "raman_active": true, "kinetic_energy": "Ge 74%, S 21%"}, {"frequency_cm-1": 201, "symmetry": "A″ (∥ b)", "relative_intensity": 100, "raman_active": true, "kinetic_energy": "S 73%, Ge 22%", "motion": "stretches Ge–S"}, {"frequency_cm-1": 213, "symmetry": "A″ (∥ b)", "relative_intensity": 21, "raman_active": true, "kinetic_energy": "S 73%, Ge 26%", "motion": "stretches Ge–S"}, {"frequency_cm-1": 213, "symmetry": "A′ (⊥ b)", "relative_intensity": 37, "raman_active": true, "kinetic_energy": "S 77%, Sn 16%"}, {"frequency_cm-1": 227, "symmetry": "A′ (⊥ b)", "relative_intensity": 22, "raman_active": true, "kinetic_energy": "S 72%, Ge 28%", "motion": "stretches Ge–S"}, {"frequency_cm-1": 230, "symmetry": "A″ (∥ b)", "relative_intensity": 0, "raman_active": true, "kinetic_energy": "S 90%", "motion": "stretches Ge–S"}, {"frequency_cm-1": 238, "symmetry": "A″ (∥ b)", "relative_intensity": 0, "raman_active": true, "kinetic_energy": "S 92%", "motion": "stretches Ge–S"}, {"frequency_cm-1": 244, "symmetry": "A′ (⊥ b)", "relative_intensity": 40, "raman_active": true, "kinetic_energy": "S 70%, Ge 29%", "motion": "stretches Ge–S"}, {"frequency_cm-1": 254, "symmetry": "A′ (⊥ b)", "relative_intensity": 49, "raman_active": true, "kinetic_energy": "S 89%"}, {"frequency_cm-1": 277, "symmetry": "A′ (⊥ b)", "relative_intensity": 17, "raman_active": true, "kinetic_energy": "S 77%, Ge 22%", "motion": "stretches Ge–S"}, {"frequency_cm-1": 281, "symmetry": "A′ (⊥ b)", "relative_intensity": 19, "raman_active": true, "kinetic_energy": "S 77%, Ge 22%", "motion": "stretches Ge–S"}, {"frequency_cm-1": 286, "symmetry": "A′ (⊥ b)", "relative_intensity": 11, "raman_active": true, "kinetic_energy": "S 77%, Ge 22%", "motion": "stretches Ge–S"}, {"frequency_cm-1": 328, "symmetry": "A′ (⊥ b)", "relative_intensity": 2, "raman_active": true, "kinetic_energy": "S 75%, Ge 23%", "motion": "stretches Ge–S"}]}, "ground_state": {"method": "r²SCAN+rVV10", "program": "dft", "energy_above_hull_meV_per_atom": 27, "magnetic_order": "none"}, "notes_on_the_results": {"notes": ["The Born charges, as means over directions and each element's atoms, are 3.43 for Sn, 2.78 for Ge and −2.95 for S. A line's dipole needn't follow from the mean Born charges, since their principal values run from 2.04 to 3.50 for Ge and from −4.23 to −1.74 for S."]}, "run_times": {"this_property": ["r²SCAN+rVV10 finite-difference Γ-point phonons with their ground state (8 atoms, 120 k-points): 3.9 min on 16 vCPUs (Intel Xeon).", "r²SCAN DFPT permittivity and Born charges with their ground state (8 atoms, 120 k-points, 490-point k-mesh for the density and further k-points of its own for the field's response): 66 s on 16 vCPUs (AMD EPYC).", "Together these used 80 vCPU-minutes."]}}